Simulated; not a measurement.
{"formula": "ZnPdF4", "space_group": "C2/c", "property": "relaxed structure and formation energy", "method": {"name": "r²SCAN", "program": "dft", "known_error": "On oxides and halides in our tests, it missed measured formation enthalpies by 0.07 eV per atom and volumes by 1% on average. Its competing phases and elements may have used any of our builds. Put on one zero, their energies agreed within 0.13 meV per atom in nine of ten, but about one magnetic run in fifty ended in another state."}, "notes": ["The hull is built from a list of measured and predicted phases of these elements, in the same method. Most of those were relaxed by a learned potential and then loosely by DFT, which in a few left the potential's cell as it was.", "In our tests the cohesive energies of 22 transition metals missed by 0.4 eV per atom on average, and a compound carries its elements' errors in proportion.", "A label such as F1 counts that element's sites, in the structure's order.", "The formation energy is relative to hcp Zn, fcc Pd (ferromagnetic in r²SCAN, unlike the real metal; the moments lower that metal by about 10 meV per Pd atom) and F₂ molecules.", "Our list of phases has no other structure of this formula, so none was compared.", "Its gap is called direct or indirect in the zone of the magnetic cell, which is twice as large as the crystal's primitive cell and folds its bands.", "r²SCAN can choose the wrong magnetic order, or give one to a crystal that really has none."], "caution": "Some of these results are doubtful; see the notes after them.", "structure": {"cell": {"a": 7.239, "b": 11.206, "c": 5.056, "beta": 133.74}, "sites": [["Zn", "4e", 0, 0.0808, 0.25], ["Pd", "4e", 0, 0.6654, 0.25], ["F", "8f", 0.1734, 0.1988, 0.1823], ["F", "8f", 0.2367, 0.0431, 0.7838]], "relaxed_in": "r²SCAN", "before_relaxation": {"source": "a calculated one from the Alexandria database", "space_group": "C2/c", "cell": {"a": 7.372, "b": 11.49, "c": 5.131, "beta": 133.93}, "sites": [["Zn", "4e", 0, 0.0807, 0.25], ["Pd", "4e", 0, 0.667, 0.25], ["F", "8f", 0.177, 0.1981, 0.1849], ["F", "8f", 0.236, 0.0446, 0.7844]]}}, "values": {"formation_energy_eV_per_atom": -1.936, "energy_above_hull_meV_per_atom": 65, "cohesive_energy_eV_per_atom": 3.45, "band_gap_eV": 2.07, "gap_is_direct": false, "least_direct_gap_eV": 2.1, "density_g_per_cm3": 5.55, "volume_Å3_per_atom": 12.35, "magnetic_order": "antiferromagnetic", "kind_of_order_is_decided_in_this_method": true, "net_moment_μB_per_formula_unit": 0.0, "dimensions_of_bonding": 3, "is_polar": false, "nearest_neighbours_Å": {"Zn–F": 2.0, "Pd–F": 2.17}, "neighbours": {"Zn": "6 F (2 at 2.00, 2 at 2.01 and 2 at 2.12 Å) [ZnF₆ octahedron, angles 82 to 108°]", "Pd": "6 F (2 at 2.17, 2 at 2.20 and 2 at 2.21 Å) [PdF₆ octahedron, angles 81 to 109°]", "F1": "1 Zn at 2.01 Å and 2 Pd at 2.17 and 2.21 Å", "F2": "2 Zn at 2.00 and 2.12 Å and 1 Pd at 2.20 Å"}, "shortest_distances_of_other_pairs_Å": {"Zn–Zn": 3.11, "Pd–Pd": 3.23, "Zn–Pd": 3.74}, "lowest_mixture_of_other_formulas": [{"formula": "PdF2", "space_group": "Pa-3", "share_of_atoms": 0.5, "formation_energy_eV_per_atom": -1.412, "structure_is_from": "the Materials Project"}, {"formula": "ZnF2", "space_group": "P4_2/mnm", "share_of_atoms": 0.5, "formation_energy_eV_per_atom": -2.591, "structure_is_from": "the Materials Project"}], "energy_above_that_mixture_meV_per_atom": 65}, "notes_on_the_results": {"notes": ["DFT reaches this structure both by itself and after a learned potential has taken the relaxation's first steps. No distortion of lower symmetry was looked for, except any that an order of spins or orbitals brings, so the crystal may be unstable against one.", "Through its 6 F, Zn shares edges with 2 Zn, and corners with 8 Pd. Through its 6 F, Pd shares edges with 2 Pd, and corners with 8 Zn.", "The PdF₂ in the mixture lies 2 meV per atom below its usual form, which is in space group P4_2/mnm (COD 2310524).", "Without a U, the gap in r²SCAN of a compound with moments on an open d shell can be several times too narrow."]}, "run_times": {"relaxation_and_ground_state": ["The learned potential PET-MAD, first guess at the structure, which DFT may not use (12 atoms): 17 s on 4 vCPUs (AMD EPYC).", "r²SCAN single point, 17 runs: from 7 s (12 atoms, 75 k-points, light settings) to 19 s (24 atoms, 32 k-points, spin-polarised, light settings) on 4 vCPUs, summing to 3.8 min.", "r²SCAN single point, 28 runs (spin-polarised): from 5 s (24 atoms, 36 k-points, light settings) to 33 s (12 atoms, 256 k-points) on 16 vCPUs, summing to 5.8 min.", "r²SCAN relaxation, 11 runs: from 6 s (12 atoms, 36 k-points, spin-polarised, 6 steps) to 62 s (24 atoms, 72 k-points, spin-polarised, 10 steps) on 16 vCPUs, summing to 4.6 min.", "r²SCAN single point with band energies, 3 runs (24 atoms, 140 k-points, spin-polarised): from 12 s (bands at 15 k-points) to 29 s (bands at 100 k-points) on 16 vCPUs (AMD EPYC), summing to 61 s.", "Together these used 3.3 vCPU-hours."]}}